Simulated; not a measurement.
{"fragment": "SiH2F2", "formula": "SiH2F2", "face": "ZrSi₂(021)", "about": "Part of a network of reactions for the thermal atomic layer deposition of ZrSi2 on itself. The slab was cut from the crystal at rev-vdW-DF2's lattice (a = 3.698, b = 14.789, c = 3.674 Å), and is 8.9 Å thick, with its lowest 56% of atoms held and Si outermost. In rev-vdW-DF2 it had the lowest surface energy, by only 2.8%, of 36 endings of 9 low-index faces that aren't polar, each in its smallest cell, at chemical potentials midway between those of the film's equilibria with its two neighbouring solids. In rev-vdW-DF2's tests of this slab with Cl, CO and an adatom, a finer k-mesh than the energies' moved an energy of adsorption by up to 0.02 eV (1.3%), a wider cell (where the site was the same) by 0.03 eV (2.3%), and more held layers by 0.10 eV (7.1%), where the percentages are of those energies' mean size. By rev-vdW-DF2's static energies this ending would take up more Si even at the film's Si-poor limit, so a lone fragment here binds to a face that would probably be partly covered.", "method": "Plane-wave PAW DFT. rev-vdW-DF2 made the structures and vibrations, from starts that learned potentials proposed, and r²SCAN+rVV10, optB88-vdW and RPBE are single points on those structures. optB88-vdW is close kin to rev-vdW-DF2, so their agreement shows little, and RPBE has no dispersion, so it binds large fragments too weakly. A star marks what is adsorbed. Each fragment is alone in its cell on a clean face, where a film that grows is crowded and rough. Energies are electronic, with no zero-point energy unless they say so. The slab is Zr18Si36, with its lowest 30 atoms held, in a cell of 0.92 nm² by 25 Å, with a dipole correction. Its k-mesh is 2×2 shifted for structures and 3×3 for energies, which are extrapolated from a Gaussian smearing of 0.2 eV. Each energy had a search for lower electronic states. rev-vdW-DF2's also tested for a magnet, and the other methods have spin only where it found one. Free molecules and solids were relaxed in rev-vdW-DF2 too, in cells and meshes of their own, and each method has one cutoff for them and the slab. Atoms count as bonded within 1.22 times the sum of their covalent radii plus 0.1 Å, and hollows of different stacking aren't told apart. Wavenumbers are with the slab held still, so by the reduced mass the stretch of a bond to one of its atoms is too low, by up to about half where that atom is much the lighter.", "search": "The learned potential PET-MAD relaxed 112 starts, which were made by bringing the free molecule down onto the face, so a form that lies behind a barrier isn't among them. It then tried 64 changes to the lowest. Another learned potential relaxed 144 more starts. DFT relaxed 5 of the proposed structures.", "known_errors": ["Against 9 binding energies of H, O and small molecules on Ru, Rh and Ir, derived from measurements, the mean absolute error was 0.33 eV (29% of the mean size) in rev-vdW-DF2, 0.49 (43%) in r²SCAN+rVV10, 0.33 (29%) in optB88-vdW and 0.29 (25%) in RPBE. In rev-vdW-DF2, all of them were too strong. RPBE's error is mostly that of NH₃ and two alkanes, which it binds too weakly or not at all. In rev-vdW-DF2, 7 differences between them of over 0.2 eV (0.61 on average) were 25% off, and 100% had the right sign. So rev-vdW-DF2 missed our pass mark (0.2 eV and 25%, with differences under 50% off and 85% right in sign). Trends between faces are barely tested. No measured case had a halogen, a precursor or a large ligand, or was on Mo or a compound.", "A random 75 early fragments were searched again, about three times as hard and from another seed. In rev-vdW-DF2 that found a state over 0.1 eV lower (3% of a mean formation energy) in 6 of them, by at most 0.8 eV. The larger ones among them had had about 50 to 65 starts on PET-MAD, where later ones have 112."], "adsorption_energy_eV": {"reaction": "SiH2F2(g) → SiH2F2*", "rev-vdW-DF2": -0.34, "r²SCAN+rVV10": -0.37, "optB88-vdW": -0.36, "RPBE": 0.16, "range": "0.53 eV, 172% of their mean size (0.03 eV without RPBE)", "signs": "differ, but only by RPBE's"}, "formation_energy_eV": {"reaction": "2 HF(g) + SiH4(g) → SiH2F2* + 2 H2(g)", "rev-vdW-DF2": -2.81, "r²SCAN+rVV10": -2.98, "optB88-vdW": -2.94, "RPBE": -2.06, "range": "0.92 eV, 34% of their mean size (0.17 eV without RPBE)", "signs": "agree"}, "desorption": {"about": "Whole, by detailed balance with an ideal gas, assuming that every collision sticks with no barrier, on 15 sites a nm². It may react sooner. The adsorbate's atoms vibrate harmonically on a rigid slab, with imaginary modes and those under 50 cm⁻¹ raised to that, which understates the entropy of what is loosely bound.", "°C": [200, 300, 400], "rev-vdW-DF2_zero_point_change_on_adsorbing_eV": 0.02, "free_energy_of_adsorption_at_10_Pa_eV": {"rev-vdW-DF2": [0.83, 1.06, 1.28], "r²SCAN+rVV10": [0.79, 1.02, 1.25], "optB88-vdW": [0.81, 1.04, 1.26]}, "log10_rate_constant_per_s": {"rev-vdW-DF2": [12.8, 13.2, 13.5], "r²SCAN+rVV10": [12.4, 13.0, 13.3], "optB88-vdW": [12.6, 13.1, 13.4], "range": [0.4, 0.2, 0.2]}, "unbound_at_this_structure_or_too_weakly_bound_for_a_rate_in": ["RPBE"]}, "in_rev-vdW-DF2": {"bonded": "Si to 1 Zr; H to 1 Zr", "bonds_to_the_slab_Å": {"Si2–Zr(s)": [3.31], "H4–Zr(s)": [2.1]}, "own_bonds_Å": {"F1–Si2": 1.6, "Si2–H3": 1.47, "Si2–H4": 1.52, "Si2–F5": 1.6}, "bader_charge_e": -0.12, "bader_charges_e": {"F1": -0.86, "Si2": 2.94, "H3": -0.65, "H4": -0.71, "F5": -0.85}, "work_function_eV": {"clean": 4.95, "with_it": 5.21}, "d_band_centre_of_the_bonded_atoms_when_clean_eV": 1.31, "largest_move_of_a_slab_atom_Å": 0.09, "wavenumbers_cm-1": "24 43 59 68 122 232 309 621 753 771 820 897 988 2004 2241", "poses_and_their_eV_above_it_on_the_structures_mesh": [["Si to 1 Zr; H to 1 Zr", 0.0], ["H to 1 Zr", 0.06]], "structure_Å": "F1 0.00 0.00 2.69; Si2 -0.14 1.50 2.18; H3 1.17 2.15 1.97; H4 -1.21 1.52 1.10; F5 -0.91 2.30 3.33; Zr(s) -1.08 1.66 -0.99"}, "run_times": ["a search for a fragment's poses with the learned potential PET-MAD (59 atoms): 358 s on 16 vCPUs (AMD EPYC).", "relaxations with a learned potential, and not DFT (59 atoms): 15 s on one shared H100.", "rev-vdW-DF2 relaxation of a slab, 6 runs (54 to 59 atoms): 18 to 208 s each on 16 vCPUs (AMD EPYC, Intel Xeon).", "rev-vdW-DF2 single point on a slab, with a search for lower electronic states, 4 runs (54 to 59 atoms): 11 to 283 s each on 16 vCPUs (AMD EPYC, Intel Xeon).", "r²SCAN+rVV10 single point on a slab, with a search for lower electronic states, 2 runs (54 to 59 atoms): 105 to 145 s each on 16 vCPUs (Intel Xeon).", "optB88-vdW single point on a slab, with a search for lower electronic states, 2 runs (54 to 59 atoms): 50 to 66 s each on 16 vCPUs (Intel Xeon).", "RPBE single point on a slab, with a search for lower electronic states, 2 runs (54 to 59 atoms): 16 to 29 s each on 16 vCPUs (AMD EPYC).", "rev-vdW-DF2 force constants of an adsorbate by finite differences in the DFT code (59 atoms): 356 s on 16 vCPUs (Intel Xeon)."]}